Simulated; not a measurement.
{"formula": "KCrSnO4", "space_group": "Pm", "property": "orbital make-up of the electronic states", "method": {"name": "r²SCAN+U (U = 1 eV on Cr), with Löwdin's projections of the states", "program": "our DFT code", "known_error": "In our tests on eleven compounds of Cr to Ni, VASP's U, which acts on other orbitals than our DFT code's, gave the d states 1 to 9 points more of the valence edge, in one made the lowest empty state another band's, and moved the d states' centre up by up to 0.4 eV and the anion's p down by up to 0.6 in the five where those were compared, while another choice of orbitals often changes a share by 10 to 60% of itself."}, "notes": ["Our DFT code projects the states on free atoms' orbitals, made orthogonal by Löwdin's method, and our own script averages over energy, so counts and shares are approximate.", "A shell's centre is the mean energy of the middle 80% of its filled states, over all its element's atoms, and its marks are the means around their 10% and 90% points. Its count includes its share of the bonds, so a formally empty shell has one too.", "What a shell has below the lowest energy that is counted, as in the 2s bands of N, O and F, is left out, so its count can be short.", "Energies are from the valence-band top, and states are counted down to −12 eV, or −17 for K 3p and Sn 5s. A shell may have gaps between its marks, so its centre is a mean and needn't be a level. Weight in a distant band can pull a mark far out, and the centre too.", "The U lowers the filled states of the shell that it acts on and raises the empty ones, so these figures depend on its size.", "The shares of the highest filled and the lowest empty state are means over any states that are degenerate with them. Those within 0.3 eV can differ, since a flatter band nearby can outweigh that state.", "These states are calculated without spin–orbit coupling, which would split Sn 5p.", "The remaining notes are on the crystal's structure and ground state.", "In our tests on oxides, the gap in r²SCAN with a U missed measured ones by 0.5 eV on average, and was about as often too wide as too narrow.", "r²SCAN+U can choose the wrong magnetic order, or give one to a crystal that really has none."], "caution": "Some of these results are doubtful; see the notes after them.", "structure": {"cell": {"a": 5.266, "b": 3.113, "c": 6.531, "beta": 104.96}, "sites": [["K", "1a", 0, 0, 0], ["Cr", "1a", 0.15, 0, 0.5098], ["Sn", "1b", 0.6435, 0.5, 0.4911], ["O", "1a", 0.5334, 0, 0.6635], ["O", "1a", 0.7725, 0, 0.3323], ["O", "1b", 0.035, 0.5, 0.6645], ["O", "1b", 0.2488, 0.5, 0.3427]], "relaxed_in": "r²SCAN+U (U = 1 eV on Cr)", "starting_structure": "a calculated one, made by putting other elements into a structure from the Materials Project or the Crystallography Open Database and relaxing it with the learned potential PET-OMat"}, "values": {"filled_shells": {"K 3p": {"electrons_per_atom": 6.0, "centre_eV": -12.54, "lower_mark_eV": -13.0, "upper_mark_eV": -12.3}, "Cr 3d": {"electrons_per_atom": 4.1, "centre_eV": -1.78, "lower_mark_eV": -4.6, "upper_mark_eV": -0.2}, "Sn 5s": {"electrons_per_atom": 0.7, "centre_eV": -6.54, "lower_mark_eV": -7.3, "upper_mark_eV": -3.5}, "Sn 5p": {"electrons_per_atom": 0.9, "centre_eV": -4.28, "lower_mark_eV": -5.1, "upper_mark_eV": -2.3}, "O 2p": {"electrons_per_atom": 5.0, "centre_eV": -2.78, "lower_mark_eV": -5.1, "upper_mark_eV": -1.2}}, "shares_within_0.3_eV_of_the_valence_band_top_percent": {"Cr 3d": 60, "O 2p": 35, "Sn 5s": 1, "Sn 5p": 1, "the rest": 3}, "shares_within_0.3_eV_of_the_conduction_band_bottom_percent": {"Sn 5s": 20, "O 2p": 16, "Cr 3d": 11, "Sn 5p": 1, "the rest": 53}, "shares_of_the_highest_filled_state_percent": {"Cr 3d": 56, "O 2p": 40, "the rest": 3}, "shares_of_the_lowest_empty_state_percent": {"Sn 5s": 18, "O 2p": 13, "Cr 3d": 9, "the rest": 59}}, "ground_state": {"method": "r²SCAN+U", "program": "our DFT code", "energy_above_hull_meV_per_atom": 19, "magnetic_order": "antiferromagnetic"}, "notes_on_the_results": {"notes": ["The highest energy at which K 3p holds most of the states is −12.11 eV, and the next band begins 4.50 eV above that.", "The rest of the states lies in shells that aren't named, such as most elements' outer s, or in no orbital, as between the atoms. At the conduction-band bottom it is so large that the named shells are a poor description. Most metals' empty p shells aren't projected on, so their neighbours' counts and shares take in part of that weight."]}, "run_times": {"this_property": ["Our DFT code, r²SCAN+U single point with density of states (14 atoms, 96 k-points, 972-point k-mesh for the density of states, spin-polarised): 2.0 min on 16 vCPUs (Intel Xeon)."]}}